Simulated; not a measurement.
{"formula": "Y4Ir3Pd", "space_group": "P4/mmm", "property": "relaxed structure and formation energy", "method": {"name": "r²SCAN", "program": "our DFT code", "known_error": "On alloys and other crystals with few anions or none in our tests, it missed measured formation enthalpies by 0.05 eV per atom and volumes by 1.5% on average."}, "notes": ["A learned potential took the relaxation's first steps, and DFT finished it. No distortion of lower symmetry was looked for, except any that an order of spins or orbitals brings, so the crystal may be unstable against one.", "The values with spin–orbit coupling rest on a further run, with no atom moved and the spins started along c. All the others leave it out. In our tests on six compounds, our DFT code and VASP differed by 0.01 eV per atom on average in the coupling's effect on the formation energy.", "The hull is built from a list of measured and predicted phases of these elements, in the same method. Most of those were relaxed by a learned potential and then loosely by DFT, which in a few left the potential's cell as it was.", "In our tests the cohesive energies of 22 transition metals missed by 0.4 eV per atom on average, and a compound carries its elements' errors in proportion.", "The states at the Fermi level are averaged over about 0.1 eV.", "A label such as Ir1 counts that element's sites, in the structure's order.", "Our list of phases has no other structure of this formula, so none was compared."], "caution": "Some of these results are doubtful; see the notes after them.", "values": {"formation_energy_eV_per_atom": -0.891, "energy_above_hull_meV_per_atom": 2, "cohesive_energy_eV_per_atom": 6.14, "band_gap_eV": 0.0, "states_at_fermi_level_per_eV_per_atom": 0.44, "unenhanced_sommerfeld_coefficient_mJ_per_K2_per_mol_of_atoms": 1.05, "density_g_per_cm3": 10.64, "volume_Å3_per_atom": 20.26, "magnetic_order": "ferromagnetic", "kind_of_order_is_decided_in_this_method": false, "net_moment_μB_per_formula_unit": 0.38, "formation_energy_with_spin_orbit_eV_per_atom": -0.869, "band_gap_with_spin_orbit_eV": 0.0, "states_at_fermi_level_with_spin_orbit_per_eV_per_atom": 0.47, "dimensions_of_bonding": 3, "is_polar": false, "nearest_neighbours_Å": {"Y–Ir": 2.96, "Y–Pd": 2.99}, "neighbours": {"Y": "6 Ir (4 at 2.96 and 2 at 2.99 Å), 2 Pd at 2.99 Å and 6 Y (4 at 3.42, 1 at 3.43 and 1 at 3.52 Å)", "Ir1": "8 Y at 2.96 Å and 6 Ir (4 at 3.42 and 2 at 3.47 Å)", "Ir2": "8 Y at 2.99 Å, 4 Pd at 3.42 Å and 2 Ir at 3.47 Å", "Ir3": "8 Y at 2.96 Å, 4 Ir at 3.42 Å and 2 Pd at 3.47 Å", "Pd": "8 Y at 2.99 Å and 6 Ir (4 at 3.42 and 2 at 3.47 Å)"}, "lowest_mixture_of_other_formulas": [{"formula": "Y6Ir5Pd", "space_group": "Immm", "share_of_atoms": 0.75, "formation_energy_eV_per_atom": -0.882, "structure_is_by_analogy": true}, {"formula": "Y2IrPd", "space_group": "Fm-3m", "share_of_atoms": 0.25, "formation_energy_eV_per_atom": -0.924, "structure_is_from": "the Materials Project"}], "energy_above_that_mixture_meV_per_atom": 2}, "structure": {"cell": {"a": 4.83, "c": 6.946}, "sites": [["Y", "4i", 0, 0.5, 0.2466], ["Ir", "1a", 0, 0, 0], ["Ir", "1b", 0, 0, 0.5], ["Ir", "1c", 0.5, 0.5, 0], ["Pd", "1d", 0.5, 0.5, 0.5]], "relaxed_in": "r²SCAN", "before_relaxation": {"source": "a calculated one from the Alexandria database", "space_group": "P4/mmm", "cell": {"a": 4.828, "c": 7.073}, "sites": [["Y", "4i", 0, 0.5, 0.2465], ["Ir", "1a", 0, 0, 0], ["Ir", "1b", 0, 0, 0.5], ["Ir", "1c", 0.5, 0.5, 0], ["Pd", "1d", 0.5, 0.5, 0.5]]}}, "notes_on_the_results": {"notes": ["The formation energy is relative to hcp Y (ferromagnetic in r²SCAN, unlike the real metal; the moments lower it by about 40 meV per atom), fcc Ir and fcc Pd (ferromagnetic in r²SCAN, unlike the real metal; the moments lower it by about 10 meV per atom).", "The relaxed crystal is itself among the listed phases, one from Alexandria.", "The magnetic order is undecided, since the lowest states are too close to rank with confidence. DFT often gives a metal weak moments that the real one lacks, so this one's may not be real."]}, "run_times": {"relaxation_and_ground_state": ["The learned potential PET-MAD, first guess at the structure, which DFT may not use (8 atoms): 12 s on 4 vCPUs (AMD EPYC).", "Our DFT code, r²SCAN single point, 11 runs: from 8 s (8 atoms, 64 k-points, spin-polarised) to 86 s (8 atoms, 192 k-points, spin-polarised, light settings) on 4 vCPUs, summing to 5.4 min.", "Our DFT code, r²SCAN single point, 6 runs (spin-polarised): from 11 s (16 atoms, 5×5×5 k-mesh, light settings) to 47 s (32 atoms, 64 k-points, light settings) on 16 vCPUs (AMD EPYC), summing to 2.8 min.", "Our DFT code, r²SCAN relaxation, 2 runs (8 atoms, 256 k-points, spin-polarised, 7 steps): 32 to 67 s each on 16 vCPUs.", "Our DFT code, r²SCAN single point with band energies (8 atoms, 576 k-points, bands at 149 k-points, spin-polarised): 19 s on 16 vCPUs (AMD EPYC).", "Our DFT code, r²SCAN single point with density of states (8 atoms, 108 k-points, 864-point k-mesh for the density of states, spin-polarised): 7 s on 16 vCPUs (AMD EPYC).", "Our DFT code, r²SCAN+SOC single point with density of states (8 atoms, 108 k-points, 864-point k-mesh for the density of states): 44 s on 16 vCPUs (AMD EPYC).", "Together these used 1.9 vCPU-hours."]}}